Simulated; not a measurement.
{"material": "Pm-3m FeNi₃(100) on Pnma NiGe(001)", "family": "joints between two conductors", "design": {"substrate": "NiGe", "film": "FeNi3", "fit": 1}, "method": "One abrupt interface between two stoichiometric slabs in vacuum, at 0 K, with the film strained to the substrate. Indices are on the axes of each space group's standard setting. Each crystal was relaxed beforehand in r²SCAN+rVV10 in VASP. The learned potential PET-MAD ranked its faces and endings, and with D3 chose the arrangement, and but for magnetic metals and some other magnets set the film's thinning and inner displacements and each slab's far face, which DFT holds as they are. r²SCAN+rVV10 in our DFT code (PAW, 480 eV, dipole correction) relaxed up to 6 Å on each side of the interface, and the same atoms of each slab alone, for up to three pairs of endings. The values are those of the pair with the highest work of separation less the cost of its two cuts, which is the potential's less what the bare slabs gain in DFT.", "check_against_measurements": {"summary": "The works were compared with published values for 30 pairs. The 6 pairs of solid elements, whose values rest on estimated surface energies, were 0.27 J/m² off (root mean square), but the 24 of a metal on a carbide, nitride or boride, mostly measured as liquid drops and then raised by 28% (the median by which the solid metals' calculated surface energies exceed their liquids' measured surface tensions), were 1.3 J/m² too high on average, and their differences hardly beat predicting none (1.15 against 1.26 J/m²). The work functions of 41 faces, nearly all of elements, were 0.31 eV off, and 0.11 eV too low on average. Works between other compounds, and the distance, are unchecked. About a fifth of the library was added after this comparison: most of its magnets, ordered alloys and semimetals, every crystal of over 24 atoms, and those with Pr, Nd or a noble gas.", "properties": {"work of separation": {"bar": "missed, with an error in a change of 1.18 J/m², against a bar of 0.45 and 1.44 for predicting no change", "least_change_taken_as_resolved": "1.45 J/m²"}, "contact potential": {"bar": "missed, with an error in a change of 0.41 eV, against a bar of 0.30 and 0.82 for predicting no change", "least_change_taken_as_resolved": "0.45 eV"}}}, "warnings": ["Nothing tests how far the two crystals would react in time, or whether this interface could be grown. Other faces, endings or oxygen contents can give very different values."], "caution": "Some of these results are doubtful; see the notes after them.", "substrate": {"formula": "NiGe", "space_group": "Pnma", "lattice_lengths_A": [5.315, 3.426, 5.777], "face": "(001)", "cells_in_the_ending": 1, "outer_planes_before_relaxing": "Ge, Ni at 0.6 Å, Ni at 1.3 Å, Ge at 1.9 Å", "on_the_relaxed_bare_face": "each element's outermost atom lies at a depth of 0.0 Å for Ge and 0.7 Å for Ni", "bare_work_function_eV": 4.58}, "film": {"formula": "FeNi3", "space_group": "Pm-3m", "lattice_lengths_A": [3.505, 3.505, 3.505], "face": "(100)", "cells_in_the_ending": 1, "outer_planes_before_relaxing": "Ni₂, FeNi at 1.8 Å", "on_the_relaxed_bare_face": "each element's outermost atom lies at a depth of 0.0 Å for Ni and 1.7 Å for Fe", "note": "The lattice lengths are the unstrained crystal's, and the bare levels the strained film's.", "bare_work_function_eV": 4.81}, "fit": "3 cells of FeNi₃(100) on 2 of NiGe(001), with [010] along [010], in 36.4 Å² and 80 atoms; the film is strained by +1.1% and −2.2% in the plane and +0.6% along its normal", "values": {"work_of_separation_J_per_m2": 3.7, "shortest_distance_across_A": 2.28, "contact_potential_eV": 0.23}, "standard_errors": {"work_of_separation_J_per_m2": 0.23, "contact_potential_eV": 0.02, "shortest_distance_across_A": 0.03}, "definitions": {"work_of_separation_J_per_m2": "The energy to part the interface into two relaxed slabs, with the film still strained.", "shortest_distance_across_A": "The shortest distance between an atom of the substrate and one of the film.", "contact_potential_eV": "The film's work function less the substrate's, on the bare faces that join.", "standard_errors": "Rough allowances for tied endings, a field in a slab, charge in r²SCAN's bands or a semimetal's gap on the k-mesh. They aren't statistical, and leave out the method's own error."}, "search": ["the learned potential PET-MAD, with D3's dispersion, relaxed 32 placings of 2 pairs of endings, and has a work of separation of 3.91 J/m² for this one", "NiGe ends, before relaxing and in one cell of its face, in Ge, Ni at 0.6 Å, Ni at 1.3 Å, Ge at 1.9 Å", "FeNi₃ ends, before relaxing and in one cell of its face, in Ni₂, FeNi at 1.8 Å", "the potential has no spin, and was given Cr in place of Fe", "in the search, ferromagnetic FeNi₃ kept its bulk's structure throughout"], "other_endings": ["in the same DFT with FeNi₃ ending in FeNi, Ni₂ at 1.8 Å, which ranks 0.47 J/m² behind: contact potential +0.27 eV and work of separation 3.24 J/m², with a bare work function of 4.86 eV for FeNi₃ and Ni–Ge nearest across (its joined cell's furthest atom, of Ge, moved 1.31 Å; less sure, for a rearranged joined cell)", "another pair of endings ties with the first, in this ranking or in the potential's alone, so its values could have come first"], "bonding": "shortest distance across 2.28 Å (Ni–Ge, the film's atom first); contacts within 1.17 times their covalent radii and 0.7 Å of both atoms' shortest: Ni–Ge 33.0 per nm² at 2.28–2.58 Å, Ni–Ni 19.2 per nm² at 2.46–2.76 Å", "structure": {"cell_A": [[3.426, 0.0, 0.0], [0.0, 10.63, 0.0], [0.0, 0.0, 38.4]], "symbols": "Ge Ni Ni Ge Ge Ni Ni Ge Ge Ni Ni Ge Ge Ni Ni Ge Ge Ni Ni Ge Ge Ni Ni Ge Ge Ni Ni Ge Ge Ni Ni Ge Fe Ni Ni Ni Fe Ni Ni Ni Fe Ni Ni Ni Fe Ni Ni Ni Fe Ni Ni Ni Fe Ni Ni Ni Fe Ni Ni Ni Fe Ni Ni Ni Fe Ni Ni Ni Fe Ni Ni Ni Fe Ni Ni Ni Fe Ni Ni Ni", "substrate_atoms": 32, "positions_from_the_learned_potential_A": [[0.86, 1.62, 7.07], [2.57, 0.12, 7.62], [2.57, 2.71, 8.2], [0.86, 4.29, 8.72], [2.57, 1.05, 9.83], [0.86, 2.65, 10.4], [0.86, 5.28, 11.04], [2.57, 3.68, 11.68], [0.86, 1.64, 12.69], [2.58, 10.6, 13.31], [2.57, 2.82, 13.85], [0.86, 4.63, 14.65], [2.57, 1.07, 15.36], [0.86, 2.68, 15.81], [0.86, 4.8, 17.03], [2.58, 2.92, 17.37], [0.86, 6.93, 7.07], [2.57, 5.44, 7.62], [2.57, 8.03, 8.2], [0.86, 9.6, 8.72], [2.57, 6.37, 9.83], [0.86, 7.96, 10.4], [0.86, 10.6, 11.04], [2.57, 8.99, 11.68], [0.86, 6.95, 12.73], [2.57, 5.37, 13.22], [2.57, 7.95, 14.02], [0.86, 9.49, 14.65], [2.58, 6.42, 17.23], [0.86, 8.15, 16.65], [0.86, 0.54, 16.91], [2.57, 9.69, 17.38], [0.86, 4.55, 31.33], [2.57, 2.78, 31.33], [0.86, 2.78, 29.57], [2.57, 4.55, 29.57], [0.86, 4.55, 27.81], [2.57, 2.78, 27.81], [0.86, 2.78, 26.04], [2.57, 4.55, 26.04], [0.86, 4.55, 24.28], [2.57, 2.78, 24.28], [0.86, 2.78, 22.52], [2.57, 4.55, 22.52], [0.86, 4.55, 20.75], [2.57, 2.78, 20.75], [0.86, 2.78, 18.99], [2.57, 4.55, 18.99], [0.86, 1.0, 31.33], [2.57, 9.86, 31.33], [0.86, 9.86, 29.57], [2.57, 1.0, 29.57], [0.86, 1.0, 27.81], [2.57, 9.86, 27.81], [0.86, 9.86, 26.04], [2.57, 1.0, 26.04], [0.86, 1.0, 24.28], [2.57, 9.86, 24.28], [0.86, 9.86, 22.52], [2.57, 1.0, 22.52], [0.86, 1.0, 20.75], [2.57, 9.86, 20.75], [0.86, 9.86, 18.99], [2.57, 1.0, 18.99], [0.86, 8.09, 31.33], [2.57, 6.32, 31.33], [0.86, 6.32, 29.57], [2.57, 8.09, 29.57], [0.86, 8.09, 27.81], [2.57, 6.32, 27.81], [0.86, 6.32, 26.04], [2.57, 8.09, 26.04], [0.86, 8.09, 24.28], [2.57, 6.32, 24.28], [0.86, 6.32, 22.52], [2.57, 8.09, 22.52], [0.86, 8.09, 20.75], [2.57, 6.32, 20.75], [0.86, 6.32, 18.99], [2.57, 8.09, 18.99]], "relaxed_positions_A": [[0.86, 1.62, 7.07], [2.57, 0.12, 7.62], [2.57, 2.71, 8.2], [0.86, 4.29, 8.72], [2.57, 1.05, 9.83], [0.86, 2.65, 10.4], [0.86, 5.28, 11.04], [2.57, 3.68, 11.68], [0.86, 1.66, 12.68], [2.57, 10.62, 13.28], [2.57, 2.83, 13.87], [0.86, 4.67, 14.68], [2.57, 1.07, 15.35], [0.86, 2.69, 15.83], [0.86, 4.85, 17.06], [2.57, 3.02, 17.35], [0.86, 6.93, 7.07], [2.57, 5.44, 7.62], [2.57, 8.03, 8.2], [0.86, 9.6, 8.72], [2.57, 6.37, 9.83], [0.86, 7.96, 10.4], [0.86, 10.6, 11.04], [2.57, 8.99, 11.68], [0.86, 6.94, 12.72], [2.57, 5.37, 13.23], [2.57, 7.96, 14.0], [0.86, 9.53, 14.66], [2.57, 6.47, 17.18], [0.86, 8.18, 16.66], [0.86, 0.46, 16.86], [2.57, 9.66, 17.42], [0.86, 4.57, 31.32], [2.57, 2.8, 31.32], [0.86, 2.8, 29.55], [2.57, 4.57, 29.55], [0.86, 4.57, 27.79], [2.57, 2.8, 27.79], [0.86, 2.8, 26.03], [2.57, 4.57, 26.03], [0.86, 4.57, 24.26], [2.57, 2.8, 24.26], [0.86, 2.8, 22.48], [2.57, 4.56, 22.5], [0.86, 4.58, 20.71], [2.57, 2.8, 20.71], [0.86, 2.82, 18.92], [2.57, 4.66, 19.01], [0.86, 1.03, 31.32], [2.57, 9.89, 31.32], [0.86, 9.89, 29.55], [2.57, 1.03, 29.55], [0.86, 1.03, 27.79], [2.57, 9.89, 27.79], [0.86, 9.89, 26.03], [2.57, 1.03, 26.03], [0.86, 1.03, 24.26], [2.57, 9.89, 24.26], [0.86, 9.9, 22.5], [2.57, 1.04, 22.49], [0.86, 1.04, 20.67], [2.57, 9.89, 20.77], [0.86, 9.84, 19.05], [2.57, 1.02, 18.89], [0.86, 8.12, 31.32], [2.57, 6.34, 31.32], [0.86, 6.34, 29.55], [2.57, 8.12, 29.55], [0.86, 8.12, 27.79], [2.57, 6.34, 27.79], [0.86, 6.34, 26.03], [2.57, 8.12, 26.03], [0.86, 8.12, 24.26], [2.57, 6.34, 24.26], [0.86, 6.34, 22.52], [2.57, 8.12, 22.52], [0.86, 8.11, 20.76], [2.57, 6.34, 20.79], [0.86, 6.39, 18.99], [2.57, 8.06, 19.05]], "largest_force_eV_per_A": 0.052}, "notes_on_the_results": {"warnings": ["The joined cell has rearranged, moving an atom of Ge in NiGe by 1.6 Å, and another search could end elsewhere."]}, "run_times": ["structure search with the learned potential PET-MAD and D3 (80 atoms): 141 s on 16 vCPUs (AMD EPYC).", "r²SCAN+rVV10 relaxation of a slab in our DFT code, 5 runs (32 to 80 atoms): 64 to 1,482 s each on 16 vCPUs (AMD EPYC).", "r²SCAN+rVV10 single point of a slab in our DFT code, 2 runs (80 atoms): 297 to 418 s each on 60 vCPUs (AMD EPYC, Intel Xeon).", "r²SCAN+rVV10 single point of a slab in our DFT code, 3 runs (32 to 48 atoms): 43 to 132 s each on 16 vCPUs (AMD EPYC)."]}